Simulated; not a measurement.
{"formula": "Ba2NdNbO6", "space_group": "C2/m", "property": "dielectric response", "method": {"name": "r²SCAN perturbation theory, at 0 K", "program": "our DFT code", "known_error": "In our tests against measurements, in r²SCAN, electronic permittivities under 5, in transition metals' compounds, were typically 10% off (4 crystals), and static ones over 40 were from 6 to 130% too high, the largest worst (8, mostly measured at room temperature); in oxides with 4f in the core, three electronic ones were within 7%."}, "notes": ["The indices and the reflectance, at normal incidence, hold well below the gap and above the vibrations, and the polarisability is by Clausius and Mossotti's relation. A single permittivity is a mean over directions, and the single index and the reflectance follow from the mean electronic permittivity. The principal indices are listed lowest first, and the birefringence is their spread.", "Tensors have x along a and y in the plane of a and b, and a Born tensor is that of the atom at its site's listed position, with a row for each direction of the field. An element's sites are numbered in the structure's order.", "The listed frequencies are harmonic, at Γ and transverse, with each degenerate set given once. Stability away from Γ wasn't calculated.", "The remaining notes are on the crystal's structure and ground state.", "Nd is calculated as trivalent, with its 4f electrons held in the core, so their moment and levels are left out. Its PAW file is pslibrary's, regenerated with an added f projector that was set by agreement with VASP.", "The gap in r²SCAN is usually too narrow, but the 4f levels that are left out, above all Pr's and Tb's, can really lie inside a wide gap, and make the real one narrower still."], "values": {"static_permittivity": 46.6, "electronic_permittivity": 4.5, "ionic_permittivity": 42.1, "refractive_index": 2.12, "principal_refractive_indices": [2.115, 2.117, 2.133], "birefringence": 0.019, "reflectance_below_the_gap": 0.129, "electronic_polarisability_Å3_per_formula_unit": 20.4, "static_permittivity_tensor": [[44.4, 0, 3.6], [0, 58.5, 0], [3.6, 0, 37.0]], "electronic_permittivity_tensor": [[4.5, 0, -0.03], [0, 4.47, 0], [-0.03, 0, 4.54]], "born_charges_e": [{"site": "Ba", "mean": 2.69, "tensor": [[2.66, 0, -0.06], [0, 2.66, 0], [-0.14, 0, 2.75]]}, {"site": "Nd", "mean": 4.92, "tensor": [[4.87, 0, -0.36], [0, 4.81, 0], [0.31, 0, 5.07]]}, {"site": "Nb", "mean": 7.03, "tensor": [[7.12, 0, 0.1], [0, 6.98, 0], [-0.08, 0, 6.98]]}, {"site": "O1", "mean": -2.89, "tensor": [[-3.56, 0, -1.32], [0, -1.82, 0], [-1.38, 0, -3.29]]}, {"site": "O2", "mean": -2.89, "tensor": [[-2.55, 0.95, 0.76], [0.94, -3.37, -1.08], [0.7, -1.04, -2.74]]}], "infrared_active_frequencies_cm-1": [88, 106, 123, 148, 150, 166, 167, 197, 242, 286, 292, 297, 468, 470, 485], "permittivity_that_each_adds": [11.4, 6.11, 1.71, 3.45, 5.54, 6.59, 0.7, 0.64, 0.21, 0.97, 1.18, 1.36, 0.76, 0.83, 0.68], "other_optical_frequencies_cm-1": [57, 59, 98, 101, 108, 189, 361, 366, 383, 530, 532, 778], "highest_polar_longitudinal_frequency_cm-1": 678}, "structure": {"cell": {"a": 10.483, "b": 6.064, "c": 6.119, "beta": 125.28}, "sites": [["Ba", "4i", 0.2486, 0, 0.7434], ["Nd", "2a", 0, 0, 0], ["Nb", "2d", 0, 0.5, 0.5], ["O", "4i", 0.271, 0, 0.2061], ["O", "8j", 0.0351, 0.2678, 0.3072]], "relaxed_in": "r²SCAN", "starting_structure": "a measured one from the Crystallography Open Database"}, "measured": ["The measured static permittivity is 44, by microwave dielectric resonance, on a ceramic of 98% density (Abdul Khalam et al., Materials Science and Engineering B, 2004).", "A static permittivity can change greatly with temperature where a phonon is soft."], "ground_state": {"method": "r²SCAN", "program": "our DFT code", "energy_above_hull_meV_per_atom": 0, "magnetic_order_without_4f_moments": "none"}, "notes_on_the_results": {"notes": ["Of the 42.1 that the ions add to the mean permittivity, 11.4 comes from the vibration at 88 cm⁻¹ (kinetic energy 46% O and 43% Ba), 6.59 from that at 166 cm⁻¹ (50% O and 45% Nd) and 6.11 from that at 106 cm⁻¹ (50% Ba and 33% O). The polar vibrations' mean frequency, weighted by what each adds and taken over inverse squares, is 121 cm⁻¹.", "The lowest optical vibration's kinetic energy is 100% O, and the highest one's 100% O.", "The structure's symmetry forbids piezoelectricity."]}, "run_times": {"this_property": ["Our DFT code, r²SCAN DFPT Γ-point phonons, permittivity and Born charges with their ground state (10 atoms, 4×4×4 k-mesh, 4×4×4 k-mesh for the field's response in a reduced basis, 288-point k-mesh for the sum of the electric susceptibility): 4.6 min on 16 vCPUs (AMD EPYC)."]}}